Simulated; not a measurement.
{"formula": "CrMnIr2", "space_group": "P4/mmm", "property": "surface energy and work function", "of": {"face": "(1 0 0)", "terminations": ["CrIr, with MnIr at 1.92 Å beneath it as cut", "MnIr, with CrIr at 1.92 Å beneath it as cut"]}, "method": {"name": "r²SCAN on a slab", "program": "dft", "known_error": "In our r²SCAN tests on four faces of Fe and Ni, work functions were 0.25 to 1.0 eV too low, and Fe's mean surface energy matched measurement; other magnets' are untested."}, "notes": ["The slab was started in the crystal's magnetic order, and no other was tried at the face.", "The surface stress is rough: in our test on one face of a metal, it went from 0.8 to 1.9 N/m with the mesh and the thickness.", "The moments are sizes, for each element's outermost atoms, however deep those lie. Each is within a sphere whose radius is about 0.4 of its atom's shortest bond, so a change in that bond at the face changes the value by that alone.", "The cut breaks 14.2 Cr–Ir (2.66 Å), 14.2 Cr–Mn (2.72 Å), 14.2 Ir–Ir (2.72 Å) and 14.2 Mn–Ir (2.66 Å) bonds per nm², for the two new faces together.", "The slab's two sides differ, so its energy and stress are their means, and any pair of numbers is in the order of the terminations.", "The slab is bare and stoichiometric. A learned potential (PET-OMat) chose its cut and starting positions, from which r²SCAN relaxed it, with its middle held. A reconstruction may have been missed, and no other thickness was tried.", "The values leave out spin–orbit coupling.", "The remaining notes are on the crystal's structure and ground state.", "r²SCAN can give a metal moments that are too large, or that the real one lacks, and can choose the wrong order."], "structure": {"cell": {"a": 3.84, "c": 3.678}, "sites": [["Cr", "1a", 0, 0, 0], ["Mn", "1c", 0.5, 0.5, 0], ["Ir", "2e", 0, 0.5, 0.5]], "relaxed_in": "r²SCAN", "starting_structure": "a calculated one from the Alexandria database", "slab": {"atoms": 12, "thickness_A": 11.5, "surface_cell": {"a": 3.68, "b": 3.84, "gamma": 90.0}}}, "values": {"mean_surface_energy_J_per_m2": 2.84, "work_function_eV": [4.76, 4.8], "mean_tensile_surface_stress_averaged_over_directions_N_per_m": 1.8, "outer_atoms_move_out_from_slab_middle_A": [{"Cr": 0.03, "Ir": -0.05}, {"Mn": 0.01, "Ir": -0.06}], "moment_within_spheres_of_topmost_atoms_μB": [{"Cr": 3.23, "Mn": 3.44}, {"Cr": 2.78, "Mn": 3.87}], "their_moment_within_spheres_in_the_crystal_μB": [{"Cr": 2.73, "Mn": 3.31}, {"Cr": 2.73, "Mn": 3.31}]}, "ground_state": {"method": "r²SCAN", "program": "dft", "energy_above_hull_meV_per_atom": 0, "magnetic_order": "ferrimagnetic"}, "run_times": {"this_property": ["The learned potential PET-OMat, first guess at the structure, which DFT may not use (4 atoms): 11 s on 4 vCPUs (AMD EPYC).", "The learned potential PET-OMat, screening and relaxations of candidate slabs, 3 runs (at most 96 atoms): from 16 s (1 face) to 96 s (13 faces) on 16 vCPUs (AMD EPYC), summing to 2.2 min.", "r²SCAN relaxation in a fixed cell, 3 runs (spin-polarised, cell with vacuum): from 21 s (12 atoms, 100 k-points, 4 steps) to 42 s (20 atoms, 49 k-points, 6 steps) on 16 vCPUs, summing to 1.7 min.", "r²SCAN single point, 3 runs (spin-polarised, cell with vacuum): from 24 s (12 atoms, 225 k-points) to 36 s (20 atoms, 121 k-points) on 16 vCPUs, summing to 95 s.", "r²SCAN single point, 3 runs (4 atoms, spin-polarised): from 61 s (3,825 k-points) to 2.4 min (3,630 k-points) on 4 vCPUs (Intel Xeon), summing to 4.7 min.", "Together these used 1.8 vCPU-hours.", "These runs were for 3 cuts of its faces together."]}}